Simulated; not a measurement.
{"formula": "Tl2BiPuSe4", "space_group": "P2/m", "property": "refractive index and optical absorption", "method": {"name": "r²SCAN+rVV10 by independent particles, moved to HSE06's gap, without excitons, local fields, phonons or spin–orbit coupling", "program": "dft", "known_error": "In our test on PbTe, whose gap spin–orbit coupling nearly closes, this method falsely made it a solar cell of 28% efficiency."}, "notes": ["Spin–orbit coupling, which is left out, splits a partly filled f shell, and may change the gap and this spectrum markedly.", "The onsets share the error of HSE06's gap. We have no test on such magnets, and in our tests on four magnetic dioxides of actinides HSE06 missed the measured gap by 0.3 eV on average.", "The remaining notes are on the crystal's structure and ground state.", "A partly filled 5f shell has several states in r²SCAN, and a calculation can end in one that is up to 0.1 eV per atom above the lowest, with another gap and another ranking of the magnetic orders.", "r²SCAN puts the filled 5f levels of plutonium too high and the empty ones too low, so the real gap may be much wider than r²SCAN's.", "With spin–orbit coupling a gap in r²SCAN+rVV10 is usually too narrow, so it needn't be nearer the real one than the gap without.", "r²SCAN+rVV10 can choose the wrong magnetic order, or give one to a crystal that really has none."], "caution": "Some of these results are doubtful; see the notes after them.", "values": {"refractive_index_at_long_wavelengths": 3.28, "electronic_permittivity": 10.8, "refractive_index_at_589_nm": 4.09, "refractive_index_at_589_nm_by_polarisation": {"at 51° from a": 4.02, "at 33° from c": 4.1, "along b": 4.15}, "birefringence_at_long_wavelengths": 0.1, "birefringence_at_589_nm": 0.134, "abbe_number": null, "onset_of_direct_absorption_at_1_per_μm_eV": 1.63, "onset_above_band_gap_eV": 0.42, "onset_of_direct_absorption_at_10_per_μm_eV": 2.18, "direct_absorption_at_589_nm_per_μm": 6.9, "efficiency_of_an_ideal_solar_cell_0.5_μm_thick_by_direct_absorption_percent": 22.7}, "structure": {"cell": {"a": 7.355, "b": 4.272, "c": 7.963, "beta": 108.11}, "sites": [["Tl", "1a", 0, 0, 0], ["Tl", "1e", 0.5, 0.5, 0], ["Bi", "1f", 0, 0.5, 0.5], ["Pu", "1g", 0.5, 0, 0.5], ["Se", "2m", 0.2412, 0, 0.7148], ["Se", "2n", 0.2664, 0.5, 0.2881]], "relaxed_in": "r²SCAN+rVV10", "starting_structure": "a calculated one from the Alexandria database"}, "ground_state": {"method": "r²SCAN+rVV10", "program": "dft", "energy_above_hull_meV_per_atom": 0, "magnetic_order": "antiferromagnetic"}, "notes_on_the_results": {"notes": ["Spin–orbit coupling takes much of r²SCAN+rVV10's gap, so this spectrum, which lacks it, may be far from the real one.", "Every transition is moved up by 0.40 eV, which makes the least direct gap 1.22 eV, as in HSE06. That is also its band gap, to within 0.02 eV.", "The transition across r²SCAN+rVV10's least direct gap is forbidden or nearly so: its Kane energy 2|p|²/m is under 0.01 eV. The first transition at that point whose mean Kane energy is 1 eV or more lies 0.73 eV higher.", "Direct absorption that is under 1 per μm, but can still matter in a thick piece, begins at the least direct gap of 1.22 eV.", "Some polarisation reaches 1 per μm at 1.55 eV, and at 1.68 eV all of them do, a spread of 0.13 eV. The first polarisation lies along b and the last nearly perpendicular to the ab plane, 90° apart.", "Up to 8 eV, the mean ε₂, smoothed by 0.1 eV, has a peak of 21 at 3.4 eV.", "Light of 589 nm lies above the direct gap, so the index there is the real part of a complex one, which we haven't tested and which can change fast with the wavelength. The mean index rises by 0.3132 from 656 to 486 nm, for an Abbe number of 9.9, which doesn't count, since the crystal absorbs at or near those wavelengths.", "Sunlight (AM1.5G) offers 39.6 mA/cm² above the band gap of 1.21 eV, of which a film 500 nm thick on a mirror, with no reflection at its front, absorbs 27.3. With only the radiative loss of a perfect absorber with that gap, a film's efficiency would be 22.7%.", "In a magnet one shift for all transitions is crude, and those within an ion's own shell, which colour many such crystals, are missing. With Tl, Bi and Pu, spin–orbit coupling could lower the edge by anything from almost nothing to about 1.2 eV, and no value from this spectrum is corrected for that. If p, d or f levels of Tl, Bi and Pu form a band edge, spin–orbit coupling mixes them, which can brighten a weak or forbidden transition, though not one that parity forbids, and can shrink the spread between polarisations. r²SCAN+rVV10 misplaces the f levels of Pu, so the transitions from or to them are unreliable.", "The remaining notes are on the crystal's structure and ground state.", "The ground state's moments on plutonium are the spins alone, without the orbital moments that spin–orbit coupling brings. The real moments on plutonium, and their order, may be quite different, or they may vanish."]}, "run_times": {"this_property": ["HSE06 single point with band energies (16 atoms, 3×3×3 k-mesh, bands at 8 k-points, spin-polarised): 32 min on 16 vCPUs (Intel Xeon).", "HSE06 single point with band energies (16 atoms, 3×3×3 k-mesh, bands at 8 k-points, spin-polarised): 5.4 min on 32 vCPUs (AMD EPYC).", "PBEsol+U single point, 2 runs (16 atoms, 6 k-points, spin-polarised): 20 to 32 s each on 4 vCPUs (Intel Xeon).", "PBEsol+U search for the lowest filling of the orbitals (16 atoms, 6 k-points, spin-polarised, light settings): 1.7 min on 4 vCPUs (Intel Xeon).", "r²SCAN+rVV10 single point with independent-particle optics, 2 runs (16 atoms, 84 k-points, spin-polarised): 3.0 min (1 k-point for the optics, 50 empty bands) and 40 min (108 empty bands, k·p interpolation between the k-points) on 16 vCPUs (Intel Xeon).", "Together these used 23 vCPU-hours."]}}